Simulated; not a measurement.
{"formula": "MnC2O4·3H2O", "space_group": "Pcca", "property": "orbital make-up of the electronic states", "method": {"name": "r²SCAN+U+rVV10 (U = 1.7 eV on Mn), with Löwdin's projections of the states", "program": "our DFT code", "known_error": "In our tests on eleven compounds of Cr to Ni, VASP's U, which acts on other orbitals than our DFT code's, gave the d states 1 to 9 points more of the valence edge, in one made the lowest empty state another band's, and moved the d states' centre up by up to 0.4 eV and the anion's p down by up to 0.6 in the five where those were compared, while another choice of orbitals often changes a share by 10 to 60% of itself."}, "notes": ["Our DFT code projects the states on free atoms' orbitals, made orthogonal by Löwdin's method, and our own script averages over energy, so counts and shares are approximate.", "A shell's centre is the mean energy of the middle 80% of its filled states, over all its element's atoms, and its marks are the means around their 10% and 90% points. Its count includes its share of the bonds, so a formally empty shell has one too.", "Energies are from the valence-band top, and states are counted down to −12 eV. A shell may have gaps between its marks, so its centre is a mean and needn't be a level. Weight in a distant band can pull a mark far out, and the centre too.", "The U lowers the filled states of the shell that it acts on and raises the empty ones, so these figures depend on its size.", "The shares of the highest filled and the lowest empty state are means over any states that are degenerate with them. Those within 0.3 eV can differ, since a flatter band nearby can outweigh that state.", "The rest of the states lies in shells that aren't named, such as most elements' outer s, or in no orbital, as between the atoms. Most metals' empty p shells aren't projected on, so their neighbours' counts and shares take in part of that weight.", "The remaining notes are on the crystal's structure and ground state.", "In our tests on oxides of divalent Mn or Ni, the gap in r²SCAN with a U was mostly too narrow, by up to 1.8 eV.", "r²SCAN+U+rVV10 can choose the wrong magnetic order, or give one to a crystal that really has none."], "caution": "Some of these results are doubtful; see the notes after them.", "values": {"filled_shells": {"Mn 3d": {"electrons_per_atom": 5.2, "centre_eV": -1.81, "lower_mark_eV": -4.5, "upper_mark_eV": -0.1}, "H 1s": {"electrons_per_atom": 0.4, "centre_eV": -8.06, "lower_mark_eV": -9.0, "upper_mark_eV": -5.3}, "C 2p": {"electrons_per_atom": 1.9, "centre_eV": -7.35, "lower_mark_eV": -11.6, "upper_mark_eV": -3.6}, "O 2p": {"electrons_per_atom": 4.9, "centre_eV": -4.64, "lower_mark_eV": -8.4, "upper_mark_eV": -1.9}}, "shares_within_0.3_eV_of_the_valence_band_top_percent": {"Mn 3d": 57, "O 2p": 38, "C 2p": 1, "the rest": 4}, "shares_within_0.3_eV_of_the_conduction_band_bottom_percent": {"O 2p": 46, "C 2p": 46, "Mn 3d": 2, "H 1s": 1, "the rest": 5}, "shares_of_the_highest_filled_state_percent": {"Mn 3d": 57, "O 2p": 38, "C 2p": 1, "the rest": 4}, "shares_of_the_lowest_empty_state_percent": {"C 2p": 45, "O 2p": 44, "Mn 3d": 3, "H 1s": 2, "the rest": 5}}, "structure": {"cell": {"a": 9.604, "b": 6.476, "c": 10.286}, "sites": [["Mn", "4d", 0.25, 0, 0.1509], ["H", "8f", 0.0282, 0.416, 0.1806], ["H", "8f", 0.1206, 0.318, 0.7893], ["H", "8f", 0.2439, 0.2279, 0.8779], ["C", "8f", 0.0181, 0.1082, 0.4732], ["O", "4c", 0, 0.512, 0.25], ["O", "8f", 0.0688, 0.1876, 0.1031], ["O", "8f", 0.1305, 0.1881, 0.5095], ["O", "8f", 0.1805, 0.1962, 0.8066]], "relaxed_in": "r²SCAN+U+rVV10 (U = 1.7 eV on Mn)", "starting_structure": "a measured one from the Crystallography Open Database"}, "ground_state": {"method": "r²SCAN+U+rVV10", "program": "our DFT code", "energy_above_hull_meV_per_atom": 43, "magnetic_order": "antiferromagnetic"}, "notes_on_the_results": {"notes": ["What a shell has below the lowest energy that is counted, as in the 2s bands of N, O and F, is left out, so its count can be short. That limit may run through a band here, so the marks and centres of C 2p may depend on it.", "The remaining notes are on the crystal's structure and ground state.", "Its volume ends 6% smaller than in the measured structure from which it began. The calculation leaves out thermal and zero-point expansion."]}, "run_times": {"this_property": ["Our DFT code, r²SCAN+U+rVV10 single point with density of states (64 atoms, 36 k-points, 324-point k-mesh for the density of states, spin-polarised): 11 min on 16 vCPUs (AMD EPYC)."]}}